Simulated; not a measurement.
{"film": "amorphous In–Sc oxide (In:Sc = 5:1)", "defect": "one added H", "series": "Added H atoms in amorphous In–Sc oxide (In:Sc = 5:1), from site to site", "method": "Plane-wave PAW DFT in our DFT code, at the one k-point (¼, ¼, ¼) and at the film's own fixed lattice. r²SCAN found the structures, with the middle of a smooth cutoff at 330 eV in the searches and then at 540 eV. HSE06, DD-PBE0 and HISS are single points at those structures, at 510 eV. DD-PBE0 has 1/ε∞ = 0.246 of exact exchange, by the film's calculated ε∞, and HISS is a double range-separated hybrid. An even number of electrons was relaxed without spin, and then tested for a lower magnetic state in r²SCAN, but in the hybrids only at saddles with a narrow gap. \"HSE06, relaxed\" is no single point, but has each structure converged again in HSE06. At each charge DFT relaxed starting structures about the site, and for a full shell that stayed there a learned potential proposed more. The lowest form at the site was taken, which needn't be the lowest in the cell. Where hops were searched, it then settled, step by step, into any lower minimum that it reaches with its electrons kept, either over less than 0.2 eV or, if that minimum is no hop away, by a way no higher than its lowest hop. Values are for the settled form unless they say otherwise. H was searched throughout one sphere, of radius 3.5 Å about an O, so its forms lie at different places. At +1 it's a hydroxyl. At −1 it was searched as H⁻ on metal, and separately as a hydroxyl beside two electrons that metals trap within 4.2 Å of the H, and a level takes the lower of those in each method unless it says otherwise. That second search mostly began by drawing two metals together as the O between them made way, or by making room for a lone pair on any Sn, Sb or Ge. It had no learned potential, hops or settling, so how fast its form arises is unknown, and charge 0 wasn't started from it. A formation energy has the Fermi level at the conduction edge, counts O from ½O₂ and H from ½H₂ at rest, and has Kumagai and Oba's correction for a charge's images. A level (q/q′) is the Fermi level at which those charges tie. Levels are counted from the same method's conduction edge in the perfect cell, with its atoms at rest, so a negative one is in the gap and a positive one in the band. That edge is at Γ, from a 2×2×2 mesh. Electrons that spread over more than a quarter of the atoms are the band's, and give no value. Atoms' shares and charges, lengths and harmonic wavenumbers are r²SCAN's. A free energy adds the ideal gas and three modes for each atom that comes or goes, and no other change in the film's vibrations or edges. To see whether the glass itself had relaxed, each full shell's form was undone, with any missing O put back in the best of up to 25 holes. A form one hop away wasn't, and may include such a gain. It's the end of one of the lowest few hops, and others may end lower. A metal counts as bonded to O and to H within 2.65 and 2.45 Å for In and 2.7 and 2.5 Å for Sc. A bond to O is broken or made if it passes that by 0.15 Å on both sides. Coordinates are in Å from the O, the vacant site, the H or the middle of two H.", "film's_making": "The film is modelled by 6 cubic and periodic cells of 150 atoms, with no surface and no hydrogen of their own. They're fully oxidised (In at +3, Sc at +3), so no cation dopes them, and they have no carriers. A learned potential cooled each from a melt, at 30 K/ps from 1,900 to 700 K, at no pressure. Its cations began mixed at random, and cells so small can't show whether they would separate. 2 more of this film's cells were dropped for beginning to crystallise. r²SCAN relaxed the cells to zero pressure, though a cube keeps a shear stress, mostly of 1 to 2 GPa, and aged them: it put a vacancy (neutral, and +2) or a proton at each O, or a hydride beside each metal atom, relaxed, undid that and relaxed again, and kept forms that were over 0.04 eV lower with no O–O or metal–metal bond. A wider search can still find lower ones. A sputtered or ALD film isn't made so, and its structure may differ.", "known_errors": "A random sample of defects was repeated, across some tens of amorphous oxides of In or Sn with various other cations. At the same structures, 34 r²SCAN levels differed in VASP by 0.03 eV, and 70 formation energies by 0.05 (root mean squares; 2 and 4% of the gap). From each method's conduction edge, 136 levels lay on average 0.53 eV higher in r²SCAN than in the RPA with G₀W₀'s edge, and 0.38 higher in HSE06 (20 and 14% of G₀W₀'s gap). DD-PBE0's and HISS's differed from the RPA's by 2 and 4% of it (root mean squares), though their gaps are 19 and 23% wider. None of those was a one-electron level, or that of a hydroxyl's own search. At 16 sites in ten oxides with other cations than In, Ga and Zn, about 50% more starts were added to r²SCAN's search for a hydroxyl at −1. Fourteen kept their energy within 0.05 eV. One came out 0.09 eV higher, and one 0.74 lower, which lowers its level by about a third of r²SCAN's gap. The following tests are of the same methods in amorphous In–Ga–Zn oxides. At 34 sites r²SCAN's search was repeated with twice the effort and another seed. Of their 60 forms, 49 kept their energy within 0.05 eV. Seven came out lower, by up to 0.4 eV (about 30% of r²SCAN's gap), and four higher, by up to 0.75. Forms in five compositions were relaxed again in cells eight times as large, in r²SCAN at the lower cutoff and with no new search. Some bare vacancies then gave their electrons to the band, and fell by 0.4 to 1.5 eV (30% of r²SCAN's gap or more), so the small cell can hold forms that a film wouldn't. They were all three neutral ones whose filled level lay within 0.3 eV of the conduction edge, three of 13 from there to 0.7, and seven of nine at +1 within 0.6, but none of 13 deeper forms. With electrons kept at the defect, 39 levels moved by 0.05 eV (root mean square; 4% of that gap), and 81 formation energies by 0.06, but 20 others, in which more than five atoms move over 0.5 Å, by 0.18 (15%). Those tests were made before the hydroxyl was searched at −1. With about twice the starts its energy stayed within 0.05 eV at 17 of 24 sites, fell at six, by up to 0.3 eV (about 25% of r²SCAN's gap), and rose at one, by 0.4. A site then also starts from the whole cell's other minima, which lowered about one in eight, by a median of 0.3 eV and up to 1.2. Others may be missed by as much. In cells eight times as large, 20 forms with two electrons trapped beside one H were relaxed again too. Five of the nine whose filled level lay over r²SCAN's conduction edge or within 0.3 eV of it gave them to the band, but none of 11 deeper ones. With their electrons kept, their levels moved by 0.05 eV (root mean square; 3% of r²SCAN's gap). With the hydroxyl, 13 r²SCAN levels differed in VASP by 0.02 eV (2% of the gap), and 11 lay on average 0.57 eV over the RPA's, HSE06's 0.36 over, DD-PBE0's 0.04 under and HISS's 0.06 over (19, 12, 1 and 2% of G₀W₀'s gap). The correction for images puts its whole charge at the H, which by a model of two point charges lowers its level by about 0.02 eV.", "lab_check": "Nothing that this method gives for defects in this film has been checked against measurements. Against six measured amorphous oxides with Sn or Mg, HSE06's gaps were on average 31% too narrow, and HISS's and DD-PBE0's 12 and 15% off (root mean squares). What follows is of the same method in oxides of In, Ga and Zn alone. We found no measured thermodynamic level or formation energy of this defect in an amorphous film, so those and their trends with composition are unchecked. r²SCAN and HSE06 make H a shallow donor in crystalline ZnO, In₂O₃ and β-Ga₂O₃, as H or muonium is observed to be, while DD-PBE0 and HISS put its (+1/−1) level 0.3 eV under β-Ga₂O₃'s conduction edge. In dense amorphous InGaZnO₄ each method makes the lowest H⁺ stabler than the lowest H⁻ up to the conduction edge, in all eight cells, and in HSE06 no neutral atom was stable at any of 58 sites, as measured carriers and muons imply. A hydroxyl beside two trapped electrons, which was searched after that check, is stabler than the cell's lowest H⁺ at the edge in one of them in DD-PBE0 and HISS, and in none in r²SCAN or HSE06. With no bar set, H⁻'s filled level there (at the 50 or so sites where it stood out from the valence band) was on average 27% shallower in HSE06 than a measured state that grows with H but may be OH's, and 3 to 6% deeper in HISS and DD-PBE0. Five of hydrogen's harmonic wavenumbers in crystalline ZnO and In₂O₃ were 5.3% from measured ones in r²SCAN (root mean square, with the stretches' anharmonicity taken out), which just misses our bar of 5%. HSE06's gap of amorphous InGaZnO₄ is 21% under measured ones, and DD-PBE0's and HISS's are 8 to 9% over.", "cell": {"atoms": "In50 Sc10 O90", "side_Å": 12.53, "film's_density_g/cm³": 6.45}, "site": "cell 6, site 117, an O that was chosen at random, apart from its cell's others", "cell's_gap_eV": {"r²SCAN": 1.61, "HSE06": 2.54, "DD-PBE0": 3.21, "HISS": 3.45, "HSE06, relaxed": 2.6}, "calculated_static_permittivity_in_the_correction": 18.0, "charges": [{"charge": "+1", "starting_structures": "54, of which 9 went to another place or bonding", "hydrogen_is": "a hydroxyl", "hydrogen": [{"nearest_O_Å": 1.01, "next_O_Å": 1.61, "between_those_O_Å": 2.61, "nearest_O's_metals": "Sc at 2.13 Å (5 O), Sc at 2.18 Å (6 O), Sc at 2.52 Å (6 O)", "Bader_charge_e": 0.61}], "from_the_chosen_site_Å": 2.76, "film's_change": {"furthest_move": "O by 0.73 Å", "move_over_0.5_Å": "3 O and 1 In", "bonds_broken": "2 In–O", "bonds_made": "2 In–O"}, "atoms_within_3.5_Å_xyz": "H 0.00 0.00 0.00; O 0.04 -0.06 1.01; O 0.10 -0.07 -1.60; Sc -0.07 2.07 1.48; Sc -1.93 -0.61 1.64; Sc 1.33 -2.17 0.57; O 2.64 -0.61 0.42; O -0.63 -2.71 0.07; In 2.28 -0.15 -1.72; In -0.52 -2.05 -1.99; O -2.06 1.44 1.64; O -0.48 2.80 -1.03; In -1.00 1.46 -2.56; O -3.03 -1.11 0.04; O 1.84 -2.26 -1.62", "H's_wavenumbers_cm⁻¹": [2834, 1178, 1019], "formation_energy_eV": {"r²SCAN": -0.8, "HSE06": -0.78, "DD-PBE0": -0.48, "HISS": -0.54, "HSE06, relaxed": -0.75}, "of_which_the_images'_correction_in_r²SCAN_eV": 0.08}, {"charge": "0", "searched_without": "any start from the hydroxyl beside trapped electrons, which with one electron may be a form too, and the lowest", "starting_structures": "2, of which 2 gave electrons to the conduction band", "no_form": "r²SCAN found none here, and the hybrids weren't tried."}, {"charge": "−1", "searched_as": "H⁻ on metal", "starting_structures": "45, of which 9 went to another place or bonding and 13 gave electrons to the conduction band", "hydrogen_is": "H on metal", "hydrogen": [{"nearest_O_Å": 2.474, "its_metals": "In at 1.76 Å (4 O), Sc at 2.13 Å (5 O)", "Bader_charge_e": -0.42}], "from_the_chosen_site_Å": 5.18, "film's_change": {"furthest_move": "O by 0.83 Å", "move_over_0.5_Å": "1 O and 1 In", "bonds_broken": "1 In–O", "bonds_made": "2 In–O"}, "atoms_within_3.5_Å_xyz": "H 0.00 0.00 0.00; In -0.17 -0.01 1.76; Sc 1.25 -1.17 -1.28; O 2.11 0.72 -1.07; O -1.78 -1.40 1.20; O -0.77 2.07 -1.30; O 0.96 1.92 1.55; O -0.33 -0.90 -2.48; O 1.48 -2.20 0.56; In -0.40 3.23 0.51; In 1.10 2.15 -2.37; O 0.96 -1.00 3.18", "H's_wavenumbers_cm⁻¹": [1669, 774, 698], "highest_filled_Kohn–Sham_level_with_over_8%_on_H,_where_near_or_over_the_valence_edge_eV": {"r²SCAN": -1.14, "HSE06": -1.94, "DD-PBE0": -2.6, "HISS": -2.71, "HSE06, relaxed": -1.98}, "formation_energy_eV": {"r²SCAN": 1.22, "HSE06": 1.11, "DD-PBE0": 0.8, "HISS": 0.71, "HSE06, relaxed": 1.08}, "of_which_the_images'_correction_in_r²SCAN_eV": 0.06, "to_add_for_a_free_energy_eV": {"for its H, against 0.05 bar of H₂": {"100 °C": 0.31}}}, {"charge": "−1", "searched_as": "a hydroxyl beside two trapped electrons", "starting_structures": "84, of which 58 gave electrons to the conduction band, 7 went to another place or bonding and 7 trapped their charge elsewhere in the film", "hydrogen_is": "a hydroxyl", "hydrogen": [{"nearest_O_Å": 1.007, "next_O_Å": 1.61, "between_those_O_Å": 2.61, "nearest_O's_metals": "Sc at 2.13 Å (5 O), Sc at 2.15 Å (6 O), Sc at 2.57 Å (6 O)", "Bader_charge_e": 0.61}], "trapped_electrons": {"of_the_highest_filled_level": "In with 4 O has 19% (and gains 0.63 e), In with 5 O has 16% (and gains 0.42 e)", "closest_of_those_metals": "In–In at 2.92 Å, against 3.57 in the perfect film"}, "from_the_chosen_site_Å": 2.82, "film's_change": {"furthest_move": "O by 2.12 Å", "move_over_0.5_Å": "5 O and 1 In", "bonds_broken": "6 In–O", "bonds_made": "6 In–O"}, "atoms_within_3.5_Å_xyz": "H 0.00 0.00 0.00; O 0.02 -0.04 1.01; O 0.10 -0.11 -1.60; Sc -0.07 2.02 1.61; Sc -1.89 -0.64 1.73; Sc 1.32 -2.22 0.60; O 2.64 -0.69 0.43; O -0.61 -2.74 0.08; In 2.29 -0.17 -1.71; O -0.53 2.74 -0.88; In -0.45 -2.11 -2.00; In -1.07 1.42 -2.43; O -2.06 1.40 1.78; O -3.03 -1.24 0.18; O 1.84 -2.27 -1.66", "H's_wavenumbers_cm⁻¹": [2873, 1132, 995], "trapped_electrons'_Kohn–Sham_level_eV": {"r²SCAN": -0.5, "HSE06": -1.02, "DD-PBE0": -1.66, "HISS": -1.52, "HSE06, relaxed": -1.09}, "formation_energy_eV": {"r²SCAN": 0.74, "HSE06": 0.5, "DD-PBE0": 0.21, "HISS": 0.28, "HSE06, relaxed": 0.45}, "of_which_the_images'_correction_in_r²SCAN_eV": 0.04, "relaxed_at_+1,_in_r²SCAN_at_the_lower_cutoff": {"over_the_form_given_at_+1_eV": 1.86, "film's_furthest_atom_from_its_first_place_Å": 1.98}}], "level_(+1/−1)_from_the_conduction_edge_eV": {"r²SCAN": 0.77, "HSE06": 0.64, "DD-PBE0": 0.34, "HISS": 0.41, "HSE06, relaxed": 0.6}, "that_level_with_each_form_at_−1_eV": {"searched as H⁻ on metal": {"r²SCAN": 1.01, "HSE06": 0.94, "DD-PBE0": 0.64, "HISS": 0.63, "HSE06, relaxed": 0.91}, "searched as a hydroxyl beside two trapped electrons": {"r²SCAN": 0.77, "HSE06": 0.64, "DD-PBE0": 0.34, "HISS": 0.41, "HSE06, relaxed": 0.6}}, "stable_charge_at_the_conduction_edge,_before_any_hop": {"r²SCAN": "+1", "HSE06": "+1", "DD-PBE0": "+1", "HISS": "+1", "HSE06, relaxed": "+1"}, "those_methods_agree_on_it": true, "notes": ["In the first form at −1, it settled outside the places or the bonding that were searched, and the values are for where it went.", "In the second form at −1, the film doesn't go back once the defect is undone, but in r²SCAN stays 0.95 eV over where it began."], "note_on_the_runs": "A run of rough relaxations has up to four, with the time of all and the steps of the longest.", "run_times": ["rough r²SCAN relaxations of a search, in our DFT code, 55 runs (150 to 151 atoms): 53 to 1,718 s each on 4 vCPUs (AMD EPYC, Intel Xeon).", "relaxations with a learned potential, and not DFT, 2 runs (151 atoms): 6 to 7 s each on one shared H100.", "r²SCAN relaxation and single point, in our DFT code, 5 runs (150 to 151 atoms): 246 to 311 s each on 8 vCPUs (AMD EPYC, Intel Xeon).", "single points in HSE06, DD-PBE0, HISS, with the search for lower states, in our DFT code, 3 runs (150 to 151 atoms): 636 to 1,572 s each on 16 vCPUs (AMD EPYC, Intel Xeon).", "HSE06 relaxation and single point, in our DFT code, 3 runs (150 to 151 atoms): 314 to 816 s each on 16 vCPUs (AMD EPYC, Intel Xeon).", "r²SCAN force constants by finite differences, in our DFT code, 3 runs (151 atoms): 162 to 479 s each on 8 vCPUs (AMD EPYC, Intel Xeon).", "the molecule H₂ in each method, in our DFT code (2 atoms): 141 s on 8 vCPUs (AMD EPYC).", "single points in HSE06, DD-PBE0, HISS, with the search for lower states, in our DFT code (151 atoms): 53 s on one H100.", "HSE06 relaxation and single point, in our DFT code (151 atoms): 24 s on one H100.", "single points in r²SCAN, HSE06, DD-PBE0, HISS, with the search for lower states, in our DFT code (150 atoms): 3,633 s on 32 vCPUs (Intel Xeon).", "single points in HSE06, with the search for lower states, in our DFT code (150 atoms): 34 s on one H100."]}